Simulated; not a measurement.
{"formula": "Ca2Au3Ge", "space_group": "Pmm2", "property": "plasma frequency and Fermi velocity", "method": {"name": "r²SCAN", "program": "The DFT code and BoltzTraP2 26.3.1", "known_error": "In our tests on 28 metals, its plasma frequencies missed the measured ones by 13% in the median and were mostly too high, most of all in the magnets Fe and FeSn, at 1.7 and 2.6 times the measured."}, "notes": ["BoltzTraP2 interpolated the bands from 4725 irreducible k-points. The sums over the Fermi surface are at 300 K, without spin–orbit coupling. The plasma frequency is Drude's, unscreened. All electrons are taken to have one mean free path λ, which isn't calculated. Correlations that make electrons heavier are left out."], "structure": {"cell": {"a": 3.629, "b": 4.602, "c": 7.923}, "sites": [["Ca", "1a", 0, 0, 0], ["Ca", "1b", 0, 0.5, 0.4776], ["Au", "1c", 0.5, 0, 0.3289], ["Au", "1c", 0.5, 0, 0.6781], ["Au", "1d", 0.5, 0.5, 0.136], ["Ge", "1d", 0.5, 0.5, 0.8116]], "relaxed_in": "r²SCAN", "starting_structure": "a calculated one from the Alexandria database"}, "values": {"plasma_frequency_eV": 4.94, "rms_fermi_velocity_1e5_m_per_s": 7.85, "resistivity_times_mean_free_path_1e-16_ohm_m2": 16.6, "lowest_plasma_frequency_eV": 4.61, "highest_plasma_frequency_eV": 5.49, "resistivity_times_mean_free_path_along_best_axis_1e-16_ohm_m2": 14.3, "resistivity_times_mean_free_path_along_worst_axis_1e-16_ohm_m2": 18.1}, "ground_state": {"method": "r²SCAN", "program": "dft", "energy_above_hull_meV_per_atom": 35, "magnetic_order": "none"}, "notes_on_the_results": {"notes": ["The plasma frequency is 5.49 eV along a, 4.69 along c and 4.61 along b, with a root mean square of 4.94. On their own k-mesh, these sums have 0.33 states per eV and atom at the Fermi level.", "The resistivity times λ is 14.3 × 10⁻¹⁶ Ω m² along a, 18.0 along c and 18.1 along b, with a harmonic mean of 16.6."]}, "run_times": {"this_property": ["r²SCAN single point with band energies (6 atoms, 336 k-points, bands at 100 k-points): 27 s on 4 vCPUs (AMD EPYC).", "r²SCAN single point with band energies, 11 runs (6 atoms, 336 k-points): from 10 s (bands at 260 k-points) to 28 s (bands at 1,575 k-points) on 16 vCPUs (AMD EPYC), summing to 3.5 min.", "BoltzTraP2, band interpolation and Boltzmann transport, 4 runs (6 atoms, 5 bands): from 13 s (100 irreducible k-points) to 33 s (1,760 irreducible k-points) on 4 vCPUs (AMD EPYC), summing to 83 s.", "BoltzTraP2, band interpolation and Boltzmann transport (6 atoms, 5 bands, 4,725 irreducible k-points): 78 s on 32 vCPUs (Intel Xeon).", "Together these used 1.8 vCPU-hours."]}}